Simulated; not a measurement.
{"formula": "TaIrB3", "space_group": "Cmcm", "property": "electric field gradients and quadrupole couplings", "method": {"name": "r²SCAN", "program": "dft", "known_error": "These runs use's own PAW data, which differ from the ground state's."}, "notes": ["The gradients are for atoms at rest. Vzz is the tensor's principal value of largest size. A coupling is the size of eQVzz/h, for the isotope's tabulated quadrupole moment Q (Stone, IAEA, INDC(NDS)-0833, 2021). A site's number counts its element's sites in the structure's order.", "Spin–orbit coupling is left out, which can move the gradients at and beside Ta and Ir. In our tests it moved some heavy elements' by next to nothing, and Bi's in Bi₂Se₃ by over half."], "caution": "Some of these results are doubtful; see the notes after them.", "structure": {"cell": {"a": 3.303, "b": 18.235, "c": 3.165}, "sites": [["Ta", "4c", 0, 0.0731, 0.25], ["Ir", "4c", 0, 0.7971, 0.25], ["B", "4c", 0, 0.3765, 0.25], ["B", "4c", 0, 0.4752, 0.25], ["B", "4c", 0, 0.6774, 0.25]], "relaxed_in": "r²SCAN", "starting_structure": "a calculated one from the Alexandria database"}, "values": {"sites": {"Ta": {"Vzz_1e21_V_per_m2": 9.75, "asymmetry": 0.21, "isotope": "181Ta", "quadrupole_coupling_size_MHz": 747, "highest_NQR_line_MHz": 159}, "Ir": {"Vzz_1e21_V_per_m2": -10.7, "asymmetry": 0.74, "Vzz_axis": "along b (towards a neighbouring B)", "isotope": "191Ir", "quadrupole_coupling_size_MHz": 210, "highest_NQR_line_MHz": 114}, "B1": {"Vzz_1e21_V_per_m2": 0.1, "asymmetry": 0.97, "isotope": "11B", "quadrupole_coupling_size_MHz": 0.094, "highest_NQR_line_MHz": 0.054}, "B2": {"Vzz_1e21_V_per_m2": 0.15, "asymmetry": 0.45, "isotope": "11B", "quadrupole_coupling_size_MHz": 0.142, "highest_NQR_line_MHz": 0.074}, "B3": {"Vzz_1e21_V_per_m2": -0.4, "asymmetry": 0.5, "isotope": "11B", "quadrupole_coupling_size_MHz": 0.392, "highest_NQR_line_MHz": 0.204}}}, "ground_state": {"method": "r²SCAN", "program": "dft", "energy_above_hull_meV_per_atom": 91, "magnetic_order": "none"}, "notes_on_the_results": {"notes": ["By Löwdin's projections in the DFT code, Ir's d orbitals hold 7.86 electrons, and dxy + dx²−y² − (dxz + dyz)/2 − dz² is +0.13, with z along the axis of Vzz. These counts move charge from anions to cations, so they compare only between sites with like neighbours, and to about 0.03 electron. A positive imbalance makes Vzz more positive, but uneven p orbitals, which aren't counted, often outweigh it.", "The gradient at Ir is less sure than the known error says.", "At Ta, B1, B2 and B3, a coarser mesh of k-points may change the gradient by up to a quarter, or by 0.04 × 10²¹ V/m² where it is small.", "Where the asymmetry is near 1, Vzz's sign and axis say little."]}, "run_times": {"this_property": ["r²SCAN single point with electric field gradients (10 atoms, 4,104 k-points): 2.7 min on 4 vCPUs (Intel Xeon).", "r²SCAN single point with electric field gradients on a coarser k-mesh as a check (10 atoms, 1,920 k-points): 99 s on 4 vCPUs (Intel Xeon).", "r²SCAN single point (10 atoms, 900 k-points): 22 s on 4 vCPUs (AMD EPYC).", "Together these used 19 vCPU-minutes."]}}